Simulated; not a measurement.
{"material": "amorphous Lu₂O₃ on 4H-SiC", "family": "amorphous insulators on GaN and silicon carbide", "design": {"channel": "4H-SiC", "host": "Lu", "guest": null, "share": 0.1, "nitrogen": 0}, "what": "one cell of amorphous Lu₂O₃", "formula": "Lu40O60", "method": "Quenched from the melt with the learned potential PET-MAD, which also gave the vibrations, and relaxed with its cell in r²SCAN (our DFT code). The gap with vibrations is from one snapshot, so its difference from the gap at rest is noisy. A gap is at Γ. It passes over one filled level for every 20 anions, and up to as many empty ones that are spread over fewer than ten atoms. The optical permittivity is from r²SCAN in VASP.", "check_against_measurements": {"summary": "Barriers for holes were compared with 18 photoemission values from three groups, mostly of simple oxides on GaN. A change of insulator within one group's values was 0.63 eV off, against 1.03 eV for predicting no change, but among the metal oxides alone it was hardly better than predicting no change. Barriers for electrons failed the same check (1.6 eV off, no better than no change), and oxynitrides, the interface's own dipole and the other properties are unchecked.", "properties": {"barrier for holes": {"bar": "missed, with an error in a change of 0.63 eV, where 0.5 was allowed and predicting no change gives 1.03", "least_change_taken_as_resolved": "0.65 eV"}}, "failed": {"barrier for electrons": "an error in a change of 1.63 eV, against a bar of 0.50 and 1.60 for predicting no change"}}, "known_limit": "Against 12 measured cases on GaN and SiC, ten of this method's conduction edges were within about 0.8 eV, as often high as low. MgO's was about 3 eV too low, and that of an oxide of Al and Ti 1.5 eV too high. So a change in the barrier for electrons between insulators was no better than predicting none.", "caveats": ["By our own rule, a cell is partly crystallised if its cations' strongest Bragg peak is over half a perfect crystal's. Glassy ones have 0.15 to 0.4 of it, and some lie between.", "The hybrid's gaps of these glasses can miss those of real films by about 2 eV either way. Silica's is 9.9 eV against a measured 8.9 (Afanas'ev and Stesmans, 2000), and MgO's barriers on GaN are 2.3 eV for holes and 0.1 for electrons, against a measured 1.2 and 2.8 (Supardan and colleagues, 2019)."], "quench_ps": 14.4, "partly_crystallised": false, "density_g_cm3": 9.135, "optical_permittivity_zz": 3.633, "gap_ev": {"r2scan": 3.653, "hse06": 4.802, "dielectric_dependent_pbe0": 5.771, "dielectric_dependent_pbe0_with_vibrations": 5.441}, "cations": {"Lu": {"anions_around": 5.975, "median_bond_angstrom": 2.22}}, "largest_force_left_ev_angstrom": 0.016, "structure_from_learned_potential": {"lattice_angstrom": [[11.281, 0.0, 0.0], [0.0, 11.281, 0.0], [0.0, 0.0, 11.281]], "sites_fractional": [["Lu", 0.4789, 0.0745, 0.3619], ["Lu", 0.8405, 0.0567, 0.2831], ["O", 0.3692, 0.4618, 0.7363], ["Lu", 0.7006, 0.7901, 0.5308], ["Lu", 0.7084, 0.2073, 0.823], ["O", 0.2742, 0.1551, 0.6926], ["Lu", 0.7552, 0.8008, 0.0738], ["Lu", 0.5799, 0.0375, 0.0783], ["O", 0.87, 0.7073, 0.5363], ["O", 0.1239, 0.4451, 0.9838], ["Lu", 0.9647, 0.2329, 0.5789], ["O", 0.8716, 0.457, 0.2186], ["Lu", 0.6161, 0.314, 0.3023], ["Lu", 0.7028, 0.0909, 0.5533], ["O", 0.121, 0.6655, 0.2712], ["O", 0.3956, 0.9105, 0.7657], ["O", 0.6973, 0.9386, 0.199], ["Lu", 0.7482, 0.5859, 0.841], ["O", 0.9364, 0.2785, 0.9724], ["O", 0.3478, 0.643, 0.0161], ["Lu", 0.4767, 0.6371, 0.6817], ["Lu", 0.2167, 0.0956, 0.5209], ["Lu", 0.9889, 0.4196, 0.8447], ["O", 0.3286, 0.1702, 0.3957], ["O", 0.422, 0.4164, 0.2491], ["O", 0.7076, 0.3884, 0.8891], ["O", 0.8716, 0.5124, 0.7123], ["O", 0.6295, 0.759, 0.7019], ["Lu", 0.4541, 0.5519, 0.4001], ["O", 0.3297, 0.6901, 0.7872], ["Lu", 0.2566, 0.8204, 0.6717], ["O", 0.3844, 0.6867, 0.5283], ["Lu", 0.5251, 0.4209, 0.8334], ["O", 0.3887, 0.6919, 0.2758], ["Lu", 0.7438, 0.4241, 0.5795], ["Lu", 0.9758, 0.8791, 0.5539], ["Lu", 0.9134, 0.0932, 0.0161], ["Lu", 0.0944, 0.082, 0.7885], ["O", 0.1037, 0.882, 0.7638], ["Lu", 0.0119, 0.5547, 0.1307], ["O", 0.1273, 0.2734, 0.4835], ["O", 0.6474, 0.4602, 0.4168], ["Lu", 0.2469, 0.7398, 0.1324], ["Lu", 0.4358, 0.7948, 0.9122], ["Lu", 0.7864, 0.3654, 0.0644], ["Lu", 0.0075, 0.8191, 0.2309], ["O", 0.1239, 0.5027, 0.7206], ["O", 0.5906, 0.1977, 0.4499], ["O", 0.081, 0.7173, 0.0385], ["O", 0.2776, 0.9207, 0.5033], ["O", 0.5624, 0.6098, 0.9087], ["O", 0.0526, 0.2663, 0.7436], ["O", 0.6185, 0.6847, 0.3974], ["O", 0.9212, 0.9136, 0.0834], ["O", 0.8262, 0.7634, 0.8902], ["O", 0.8667, 0.6947, 0.1937], ["O", 0.3005, 0.8745, 0.0095], ["Lu", 0.2542, 0.3336, 0.3362], ["Lu", 0.1027, 0.2729, 0.0796], ["O", 0.1888, 0.8939, 0.2381], ["O", 0.1164, 0.7346, 0.5451], ["Lu", 0.4173, 0.2746, 0.0923], ["O", 0.9082, 0.0119, 0.8457], ["O", 0.2619, 0.2174, 0.1611], ["O", 0.61, 0.888, 0.9576], ["O", 0.4401, 0.9588, 0.2102], ["Lu", 0.9381, 0.3149, 0.3189], ["Lu", 0.2689, 0.0219, 0.1129], ["O", 0.9196, 0.4169, 0.4905], ["O", 0.8559, 0.1559, 0.4399], ["O", 0.6255, 0.0546, 0.7312], ["O", 0.7806, 0.25, 0.6512], ["O", 0.5311, 0.246, 0.801], ["O", 0.6059, 0.9418, 0.4395], ["O", 0.8792, 0.5244, 0.978], ["O", 0.0454, 0.0579, 0.5977], ["O", 0.5306, 0.1769, 0.2048], ["O", 0.4188, 0.1095, 0.9871], ["Lu", 0.7339, 0.5807, 0.2736], ["Lu", 0.4946, 0.5576, 0.0925], ["O", 0.802, 0.9313, 0.6144], ["O", 0.774, 0.2436, 0.2317], ["O", 0.6193, 0.6941, 0.1556], ["O", 0.9383, 0.9169, 0.3728], ["Lu", 0.2446, 0.7623, 0.4027], ["O", 0.9835, 0.1556, 0.1959], ["Lu", 0.7233, 0.9034, 0.7923], ["Lu", 0.9979, 0.5769, 0.5796], ["Lu", 0.2365, 0.3685, 0.6362], ["Lu", 0.2646, 0.5352, 0.8813], ["O", 0.4055, 0.4204, 0.9799], ["O", 0.1187, 0.093, 0.9825], ["O", 0.7254, 0.1388, 0.0002], ["O", 0.6174, 0.509, 0.686], ["Lu", 0.4302, 0.091, 0.7917], ["O", 0.3143, 0.4442, 0.4788], ["O", 0.6404, 0.4495, 0.1549], ["Lu", 0.0, 0.8347, 0.9159], ["Lu", 0.5484, 0.8186, 0.2824], ["O", 0.0959, 0.3874, 0.2333]]}, "structure_after_r2scan": {"lattice_angstrom": [[11.229, -0.194, -0.21], [-0.194, 11.42, 0.112], [-0.21, 0.112, 11.29]], "sites_fractional": [["Lu", 0.4722, 0.0698, 0.3598], ["Lu", 0.8443, 0.0583, 0.2873], ["O", 0.3663, 0.4647, 0.735], ["Lu", 0.6951, 0.7857, 0.5358], ["Lu", 0.7105, 0.2084, 0.8212], ["O", 0.2699, 0.1587, 0.6927], ["Lu", 0.7552, 0.8039, 0.0751], ["Lu", 0.5803, 0.0399, 0.0792], ["O", 0.8662, 0.708, 0.5426], ["O", 0.1255, 0.4465, 0.9818], ["Lu", 0.9621, 0.2336, 0.5799], ["O", 0.8758, 0.4613, 0.2234], ["Lu", 0.6206, 0.311, 0.3068], ["Lu", 0.7004, 0.0866, 0.5544], ["O", 0.1233, 0.6692, 0.2731], ["O", 0.3899, 0.9177, 0.7675], ["O", 0.7025, 0.9395, 0.1977], ["Lu", 0.7514, 0.5857, 0.844], ["O", 0.9346, 0.277, 0.9716], ["O", 0.35, 0.6457, 0.0164], ["Lu", 0.4723, 0.6352, 0.6823], ["Lu", 0.2108, 0.0948, 0.5205], ["Lu", 0.9876, 0.4169, 0.8443], ["O", 0.3243, 0.1648, 0.3945], ["O", 0.4247, 0.4139, 0.2498], ["O", 0.7074, 0.3856, 0.889], ["O", 0.8696, 0.515, 0.7148], ["O", 0.6234, 0.7607, 0.7051], ["Lu", 0.4575, 0.5506, 0.3969], ["O", 0.3289, 0.6913, 0.7845], ["Lu", 0.2477, 0.8238, 0.6776], ["O", 0.388, 0.682, 0.5224], ["Lu", 0.5254, 0.4167, 0.8295], ["O", 0.3887, 0.695, 0.2783], ["Lu", 0.7413, 0.4245, 0.5843], ["Lu", 0.9738, 0.8781, 0.5586], ["Lu", 0.9116, 0.0916, 0.0163], ["Lu", 0.0911, 0.0841, 0.7885], ["O", 0.0942, 0.883, 0.7606], ["Lu", 0.0144, 0.5569, 0.1306], ["O", 0.1219, 0.2729, 0.4763], ["O", 0.649, 0.46, 0.4169], ["Lu", 0.2516, 0.7418, 0.1327], ["Lu", 0.4337, 0.8007, 0.9112], ["Lu", 0.787, 0.3613, 0.0671], ["Lu", 0.0109, 0.822, 0.2357], ["O", 0.1229, 0.4989, 0.7179], ["O", 0.5867, 0.1915, 0.4504], ["O", 0.0816, 0.7167, 0.0367], ["O", 0.2691, 0.9214, 0.5084], ["O", 0.5675, 0.603, 0.9081], ["O", 0.0517, 0.2652, 0.7467], ["O", 0.6224, 0.6822, 0.3946], ["O", 0.9261, 0.9131, 0.0843], ["O", 0.8245, 0.7635, 0.8952], ["O", 0.8685, 0.6954, 0.193], ["O", 0.2993, 0.8766, 0.0043], ["Lu", 0.2591, 0.3291, 0.3349], ["Lu", 0.1032, 0.275, 0.0797], ["O", 0.1939, 0.8956, 0.2322], ["O", 0.1151, 0.7333, 0.5469], ["Lu", 0.4195, 0.2766, 0.0945], ["O", 0.9023, 0.0128, 0.8465], ["O", 0.2635, 0.2143, 0.1585], ["O", 0.6095, 0.8913, 0.9585], ["O", 0.4434, 0.9568, 0.2053], ["Lu", 0.9458, 0.3204, 0.3224], ["Lu", 0.2672, 0.022, 0.1054], ["O", 0.919, 0.4171, 0.4945], ["O", 0.8517, 0.1499, 0.4449], ["O", 0.6266, 0.0535, 0.7339], ["O", 0.7819, 0.2505, 0.6513], ["O", 0.5344, 0.2492, 0.7765], ["O", 0.6018, 0.9375, 0.4379], ["O", 0.8831, 0.5197, 0.9787], ["O", 0.0403, 0.0603, 0.5994], ["O", 0.5322, 0.1751, 0.206], ["O", 0.4215, 0.1164, 0.9831], ["Lu", 0.7366, 0.5795, 0.2728], ["Lu", 0.5008, 0.5566, 0.0835], ["O", 0.7998, 0.9283, 0.6149], ["O", 0.778, 0.248, 0.2388], ["O", 0.6203, 0.6936, 0.1556], ["O", 0.9463, 0.9196, 0.3743], ["Lu", 0.2481, 0.7603, 0.4076], ["O", 0.9833, 0.1582, 0.1964], ["Lu", 0.723, 0.904, 0.7936], ["Lu", 0.9954, 0.5777, 0.5819], ["Lu", 0.2343, 0.3686, 0.6344], ["Lu", 0.2667, 0.533, 0.8811], ["O", 0.4045, 0.418, 0.9744], ["O", 0.1155, 0.0918, 0.9826], ["O", 0.725, 0.1446, 0.0041], ["O", 0.6154, 0.5118, 0.6835], ["Lu", 0.4295, 0.0961, 0.7903], ["O", 0.3198, 0.438, 0.4784], ["O", 0.6422, 0.4453, 0.1524], ["Lu", 0.0003, 0.8385, 0.9211], ["Lu", 0.5519, 0.8179, 0.2802], ["O", 0.1008, 0.3884, 0.229]]}, "run_times": ["r²SCAN and HSE06 on the channel's crystal in our DFT code (8 atoms): 8 s on 16 vCPUs (Intel Xeon).", "melt, quench and vibrations of the glass with PET-MAD, 6 runs (100 atoms): 776 to 1,995 s each on 4 vCPUs (AMD EPYC, Intel Xeon).", "r²SCAN relaxation of the glass in our DFT code, 6 runs (100 atoms): 135 to 831 s each on 16 vCPUs (AMD EPYC).", "levels of the glass in our DFT code, once with HSE06 and twice with dielectric-dependent PBE0, 6 runs (100 atoms): 531 to 915 s each on 16 vCPUs (AMD EPYC, Intel Xeon).", "melt and quench of the insulator on the channel with PET-MAD, 10 runs (275 atoms): 764 to 1,769 s each on 16 vCPUs (AMD EPYC, Intel Xeon).", "r²SCAN relaxation of the stack in our DFT code, 10 runs (371 atoms): 278 to 1,493 s each on 16 vCPUs (AMD EPYC, Intel Xeon)."]}